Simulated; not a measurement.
{"formula": "C36H42O2", "space_group": "P-1", "property": "orbital make-up of the electronic states", "method": {"name": "r²SCAN+rVV10, with Löwdin's projections of the states", "program": "our DFT code", "known_error": "In our tests on 61 crystals, our DFT code and VASP agreed within 0.05 eV on a centre and 1 point on a share nine times in ten, but another choice of orbitals often changes a share by 10 to 60% of itself, and typically moves a centre by 0.1 eV, or by 0.3 for an early metal's d and 0.7 for a metal's p."}, "notes": ["Our DFT code projects the states on free atoms' orbitals, made orthogonal by Löwdin's method, and our own script averages over energy, so counts and shares are approximate.", "A shell's centre is the mean energy of the middle 80% of its filled states, over all its element's atoms, and its marks are the means around their 10% and 90% points. Its count includes its share of the bonds, so a formally empty shell has one too.", "Energies are from the valence-band top, and states are counted down to −12 eV. A shell may have gaps between its marks, so its centre is a mean and needn't be a level. Weight in a distant band can pull a mark far out, and the centre too.", "The shares of the highest filled and the lowest empty state are means over any states that are degenerate with them. Those within 0.3 eV can differ, since a flatter band nearby can outweigh that state.", "The rest of the states lies in shells that aren't named, such as most elements' outer s, or in no orbital, as between the atoms.", "The remaining notes are on the crystal's structure and ground state.", "In a crystal of molecules, the gap in r²SCAN+rVV10 was typically 35 to 45% narrower than by G₀W₀ in our tests."], "caution": "Some of these results are doubtful; see the notes after them.", "structure": {"cell": {"a": 7.365, "b": 9.152, "c": 9.672, "alpha": 87.66, "beta": 76.86, "gamma": 88.59}, "sites": [["C", "2i", 0.0029, 0.3371, 0.1195], ["C", "2i", 0.0321, 0.1038, 0.2404], ["C", "2i", 0.0334, 0.4264, 0.9945], ["C", "2i", 0.0577, 0.8353, 0.6342], ["C", "2i", 0.0662, 0.1893, 0.1129], ["C", "2i", 0.0901, 0.6042, 0.7501], ["C", "2i", 0.1208, 0.688, 0.6246], ["C", "2i", 0.1245, 0.3732, 0.8657], ["C", "2i", 0.1599, 0.1384, 0.9783], ["C", "2i", 0.1891, 0.2274, 0.8572], ["C", "2i", 0.2189, 0.6239, 0.4858], ["C", "2i", 0.2234, 0.7235, 0.355], ["C", "2i", 0.3252, 0.6553, 0.2174], ["C", "2i", 0.3437, 0.7601, 0.0887], ["C", "2i", 0.3931, 0.1808, 0.4454], ["C", "2i", 0.4223, 0.2787, 0.3119], ["C", "2i", 0.4471, 0.6923, 0.9516], ["C", "2i", 0.4737, 0.7956, 0.8216], ["H", "2i", 0.0781, -0.0097, 0.2387], ["H", "2i", 0.0811, 0.9029, 0.5375], ["H", "2i", 0.0801, 0.7529, 0.3482], ["H", "2i", 0.1541, 0.52, 0.4734], ["H", "2i", 0.2099, 0.0261, 0.9711], ["H", "2i", 0.2045, 0.7968, 0.0781], ["H", "2i", 0.2618, 0.1859, 0.7559], ["H", "2i", 0.2532, 0.5566, 0.1999], ["H", "2i", 0.2921, 0.8261, 0.3655], ["H", "2i", 0.2868, 0.3187, 0.2961], ["H", "2i", 0.3167, 0.2395, 0.5374], ["H", "2i", 0.3125, 0.0847, 0.435], ["H", "2i", 0.3625, 0.5934, 0.4912], ["H", "2i", 0.3378, 0.8365, 0.8066], ["H", "2i", 0.3724, 0.5954, 0.9329], ["H", "2i", 0.4172, 0.8582, 0.1065], ["H", "2i", 0.416, 0.3481, 0.0358], ["H", "2i", 0.4647, 0.6183, 0.2274], ["H", "2i", 0.4485, 0.1083, 0.1614], ["H", "2i", 0.474, 0.858, 0.5335], ["H", "2i", 0.4991, 0.376, 0.326], ["O", "2i", 0.1542, 0.4605, 0.7433]], "relaxed_in": "r²SCAN+rVV10", "starting_structure": "a measured one from the Crystallography Open Database"}, "values": {"filled_shells": {"C 2p": {"electrons_per_atom": 2.8, "centre_eV": -5.46, "lower_mark_eV": -9.3, "upper_mark_eV": -2.5}, "H 1s": {"electrons_per_atom": 0.7, "centre_eV": -5.69, "lower_mark_eV": -10.3, "upper_mark_eV": -3.1}, "O 2p": {"electrons_per_atom": 4.0, "centre_eV": -6.11, "lower_mark_eV": -9.5, "upper_mark_eV": -2.5}}, "shares_within_0.3_eV_of_the_valence_band_top_percent": {"C 2p": 80, "O 2p": 17, "H 1s": 2, "the rest": 1}, "shares_within_0.3_eV_of_the_conduction_band_bottom_percent": {"C 2p": 91, "O 2p": 5, "H 1s": 1, "the rest": 3}, "shares_of_the_highest_filled_state_percent": {"C 2p": 81, "O 2p": 17, "H 1s": 2, "the rest": 1}, "shares_of_the_lowest_empty_state_percent": {"C 2p": 91, "O 2p": 4, "H 1s": 1, "the rest": 4}}, "ground_state": {"method": "r²SCAN+rVV10", "program": "our DFT code", "energy_above_hull_meV_per_atom": 99, "magnetic_order": "none"}, "notes_on_the_results": {"notes": ["What a shell has below the lowest energy that is counted, as in the 2s bands of N, O and F, is left out, so its count can be short. That limit may run through a band here, so the marks and centres of H 1s may depend on it.", "The remaining notes are on the crystal's structure and ground state.", "Its volume ends 5% smaller than in the measured structure from which it began. The calculation leaves out thermal and zero-point expansion."]}, "run_times": {"this_property": ["Our DFT code, r²SCAN+rVV10 single point with density of states (80 atoms, 36 k-points, 288-point k-mesh for the density of states): 4.8 min on 16 vCPUs (Intel Xeon)."]}}